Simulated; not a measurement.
{"formula": "GdCrRuO6", "space_group": "Cc", "property": "effective masses", "method": {"name": "r²SCAN+U without spin–orbit coupling or phonons, as the bare bands' conductivity masses, averaged over each edge's carriers at 300 K", "program": "The DFT code and BoltzTraP2 26.3.1"}, "notes": ["A carrier's mass is the harmonic mean over directions.", "The distance to the next band is the least at one k-point, among the states within 0.1 eV of the edge.", "Spin–orbit coupling on its heavy atoms can change the masses markedly.", "The moments are held in their order, which a real crystal may have lost at 300 K. Another order, even of nearly the same energy, can halve or double a heavy mass.", "These masses can depend strongly on the U, and with the same U two codes differed by a quarter in one of our tests. Real carriers in such a crystal may hop as small polarons, which are left out.", "The remaining notes are on the crystal's structure and ground state.", "r²SCAN+U can choose the wrong magnetic order, or give one to a crystal that really has none.", "With a U, an order of the d orbitals can distort a crystal far more than it really does."], "caution": "Some of these results are doubtful; see the notes after them.", "structure": {"cell": {"a": 5.027, "b": 8.812, "c": 9.873, "beta": 90.54}, "sites": [["Gd", "4a", 0, 0.0015, 0], ["Cr", "4a", 0.002, 0.3365, 0.7506], ["Ru", "4a", 0.494, 0.1656, 0.752], ["O", "4a", 0.1259, 0.4932, 0.6457], ["O", "4a", 0.1752, 0.1813, 0.6424], ["O", "4a", 0.1757, 0.1799, 0.1484], ["O", "4a", 0.3021, 0.3169, 0.8603], ["O", "4a", 0.3173, 0.3166, 0.3565], ["O", "4a", 0.3604, 0.001, 0.862]], "relaxed_in": "r²SCAN+U (U = 1 eV on Cr)", "starting_structure": "a calculated one from the Open Quantum Materials Database"}, "values": {"electron_mass_mₑ": 21, "electron_masses_by_direction_mₑ": {"at 6° from [101]": 12, "at 21° from a": 24, "along b": 41}, "electron_density_of_states_mass_mₑ": 15, "effective_density_of_conduction_states_at_300_K_per_cm3": 1.5e+21, "distance_to_the_next_conduction_band_of_its_spin_eV": 0.0, "hole_mass_mₑ": 5.0, "hole_masses_by_direction_mₑ": {"at 14° from c": 3.2, "at 14° from the normal to the bc plane": 4.0, "along b": 28}, "hole_density_of_states_mass_mₑ": 4.4, "effective_density_of_valence_states_at_300_K_per_cm3": 2.3e+20, "distance_to_the_next_valence_band_of_its_spin_eV": 0.05}, "ground_state": {"method": "r²SCAN+U", "program": "dft", "energy_above_hull_meV_per_atom": 30, "magnetic_order": "antiferromagnetic"}, "notes_on_the_results": {"notes": ["HSE06 puts a band edge in another valley, so the masses may differ from these.", "The gap of these bands, 0.65 eV, is well under HSE06's, 2.18, but HSE06 can overstate the gaps of such compounds, so either may be the nearer.", "The magnetic cell is twice as large as the crystal's primitive cell. That folds the bands, so the next band can be the same one, brought from another wavevector.", "The remaining notes are on the crystal's structure and ground state.", "The crystal's relaxation began in space group P-31c with 18 atoms in the primitive cell, and didn't keep that symmetry.", "The crystal has moments on Ru, which has no U, and in our tests on such compounds the gap in r²SCAN+U was typically a third of HSE06's.", "The ground state leaves out spin–orbit coupling, which is strong on Ru, and can change or remove the moments, and with them the order and any gap."], "on_the_method": {"known_error": "We have no test on magnets or on bands as narrow as its electrons' and holes', whose masses depend strongly on the functional and the U, and whose real carriers often hop as small polarons."}}, "run_times": {"this_property": ["r²SCAN+U single point with band energies, 8 runs (36 atoms, 128 k-points, spin-polarised): from 1.7 min (bands at 1 k-point) to 10 min (bands at 160 k-points) on 16 vCPUs, summing to 35 min.", "BoltzTraP2, band interpolation and Boltzmann transport (36 atoms, 16 bands, 243 irreducible k-points): 5 s on 4 vCPUs (AMD EPYC).", "Together these used 9.4 vCPU-hours."]}}